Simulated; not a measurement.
{"formula": "RhOF", "space_group": "Pmmn", "property": "Bader charges", "method": {"name": "r²SCAN+rVV10, with Bader's analysis of the density", "program": "our DFT code", "known_error": "In our tests on over 100 crystals, our DFT code's and VASP's mean charges of an element differed by 0.01 e in the median, and by about 0.3 e at most, in perchlorates, where our DFT code's match a calculation with all the electrons."}, "notes": ["A Bader charge is not an oxidation state: in a salt it's usually smaller, and in an alloy it also counts how the atoms share the space.", "Our own script averages the atoms' charges, and gives any maximum of the density on a bond between two like atoms of a non-metal or metalloid to those atoms."], "caution": "The crystal's structure or ground state is in some doubt; see the notes after the results.", "values": {"mean_charges_e": {"Rh": 1.48, "O": -0.88, "F": -0.6}, "mean_basin_volumes_Å3": {"Rh": 11.9, "O": 9.9, "F": 12.2}}, "structure": {"origin_choice": 2, "cell": {"a": 3.087, "b": 4.016, "c": 5.502}, "sites": [["Rh", "2a", 0.25, 0.25, 0.157], ["O", "2b", 0.25, 0.75, 0.0806], ["F", "2b", 0.25, 0.75, 0.6058]], "relaxed_in": "r²SCAN+rVV10", "starting_structure": "a calculated one from the Open Quantum Materials Database"}, "ground_state": {"method": "r²SCAN+rVV10", "program": "our DFT code", "energy_above_hull_meV_per_atom": 65, "magnetic_order": "none"}, "notes_on_the_results": {"notes": ["The remaining notes are on the crystal's structure and ground state.", "In our tests on compounds of Rh, Ir, Pd, Pt or Au with oxygen or a halogen, so narrow a gap in r²SCAN+rVV10 was typically 45 to 65% narrower than HSE06's, which may itself be too wide."]}, "run_times": {"this_property": ["Our DFT code, r²SCAN+rVV10 single point with Bader charges (6 atoms, 540 k-points): 9 s on 4 vCPUs (AMD EPYC)."]}}